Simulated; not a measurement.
{"formula": "Pd3PtGa4", "space_group": "R3", "property": "relaxed structure and formation energy", "method": {"name": "r²SCAN", "program": "dft", "known_error": "On alloys and other crystals with few anions or none in our tests, it missed measured formation enthalpies by 0.05 eV per atom and volumes by 1.5% on average. Its competing phases and elements may have used any of our builds. Put on one zero, their energies agreed within 0.13 meV per atom in nine of ten, but about one magnetic run in fifty ended in another state."}, "notes": ["A learned potential took the relaxation's first steps, and DFT finished it. No distortion of lower symmetry was looked for, except any that an order of spins or orbitals brings, so the crystal may be unstable against one.", "The values with spin–orbit coupling rest on a further run, with no atom moved. All the others leave it out.", "The hull is built from a list of measured and predicted phases of these elements, in the same method. Most of those were relaxed by a learned potential and then loosely by DFT, which in a few left the potential's cell as it was.", "In our tests the cohesive energies of 22 transition metals missed by 0.4 eV per atom on average, and a compound carries its elements' errors in proportion.", "The states at the Fermi level are averaged over about 0.1 eV.", "A label such as Ga1 counts that element's sites, in the structure's order.", "The formation energy is relative to fcc Pd (ferromagnetic in r²SCAN, unlike the real metal; the moments lower that metal by about 10 meV per Pd atom), fcc Pt and α-Ga.", "Our list of phases has no other structure of this formula, so none was compared."], "structure": {"cell": {"a": 6.96, "c": 8.451}, "sites": [["Pd", "9b", 0.0237, 0.7637, 0], ["Pt", "3a", 0, 0, 0.5239], ["Ga", "3a", 0, 0, 0.2233], ["Ga", "9b", 0.105, 0.3955, 0.4327]], "relaxed_in": "r²SCAN", "before_relaxation": {"source": "a calculated one from the Open Quantum Materials Database", "space_group": "R3", "cell": {"a": 7.03, "c": 8.546}, "sites": [["Pd", "9b", 0.0245, 0.7643, 0], ["Pt", "3a", 0, 0, 0.5241], ["Ga", "3a", 0, 0, 0.2236], ["Ga", "9b", 0.1054, 0.3956, 0.4327]]}}, "values": {"formation_energy_eV_per_atom": -0.673, "energy_above_hull_meV_per_atom": 0, "cohesive_energy_eV_per_atom": 4.34, "band_gap_eV": 0.0, "states_at_fermi_level_per_eV_per_atom": 0.24, "unenhanced_sommerfeld_coefficient_mJ_per_K2_per_mol_of_atoms": 0.57, "density_g_per_cm3": 11.14, "volume_Å3_per_atom": 14.77, "magnetic_order": "none", "formation_energy_with_spin_orbit_eV_per_atom": -0.664, "band_gap_with_spin_orbit_eV": 0.0, "states_at_fermi_level_with_spin_orbit_per_eV_per_atom": 0.24, "dimensions_of_bonding": 3, "is_polar": true, "nearest_neighbours_Å": {"Pt–Ga": 2.54, "Pd–Ga": 2.55}, "neighbours": {"Pd": "7 Ga at 2.55 to 2.72 Å, 4 Pd (2 at 3.00 and 2 at 3.01 Å) and 2 Pt at 3.02 and 3.03 Å", "Pt": "7 Ga (1 at 2.54, 3 at 2.59 and 3 at 2.70 Å) and 6 Pd (3 at 3.02 and 3 at 3.03 Å)", "Ga1": "1 Pt at 2.54 Å, 6 Pd (3 at 2.56 and 3 at 2.72 Å) and 6 Ga at 3.04 Å", "Ga2": "5 Pd at 2.55 to 2.71 Å, 2 Pt at 2.59 and 2.70 Å and 6 Ga (2 at 3.03 and 4 at 3.04 Å)"}, "lowest_mixture_of_other_formulas": [{"formula": "PdGa", "space_group": "P2_13", "share_of_atoms": 0.5, "formation_energy_eV_per_atom": -0.656, "structure_is_from": "the Materials Project"}, {"formula": "PdPtGa2", "space_group": "P2_1", "share_of_atoms": 0.5, "formation_energy_eV_per_atom": -0.682, "structure_is_by_analogy": true}], "energy_above_that_mixture_meV_per_atom": -4}, "notes_on_the_results": {"notes": ["The relaxed crystal is itself among the listed phases, one from OQMD.", "No lower state came from starting with parallel spins.", "Its electrons could fill whole bands, but these overlap the next by at least 1.36 eV."]}, "run_times": {"relaxation_and_ground_state": ["The learned potential PET-MAD, first guess at the structure, which DFT may not use (8 atoms): 14 s on 4 vCPUs (AMD EPYC).", "r²SCAN single point, 5 runs (8 atoms): from 9 s (81 k-points, spin-polarised) to 26 s (686 k-points) on 4 vCPUs (Intel Xeon), summing to 77 s.", "r²SCAN relaxation (8 atoms, 324 k-points, 5 steps): 10 s on 16 vCPUs (AMD EPYC).", "r²SCAN single point with band energies (8 atoms, 432 k-points, bands at 342 k-points): 20 s on 16 vCPUs (AMD EPYC).", "r²SCAN single point with density of states (8 atoms, 175 k-points, 1,400-point k-mesh for the density of states): 12 s on 16 vCPUs (AMD EPYC).", "r²SCAN+SOC single point with density of states (8 atoms, 175 k-points, 1,400-point k-mesh for the density of states): 36 s on 16 vCPUs (AMD EPYC).", "Together these used 27 vCPU-minutes."]}}